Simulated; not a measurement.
{"formula": "Y6RuO12", "space_group": "R-3", "property": "dielectric response", "method": {"name": "PBEsol+U (U = 3.5 eV on Ru) perturbation theory, at 0 K", "program": "dft", "known_error": "In our tests of PBEsol on magnetic insulators, nearly all with a U, the electronic permittivity was typically 17% above the measured one (17 crystals, whose mean errors ran from 5 to 40%), and the static one typically 15% off, mostly too high, and at worst by about 43% (19, many measured at room temperature), but no tested crystal had a moment on a 4d or 5d metal."}, "notes": ["The remaining notes are on the crystal's structure and ground state.", "r²SCAN can choose the wrong magnetic order, or give one to a crystal that really has none."], "caution": "The crystal's structure or ground state is in some doubt; see the notes after the results.", "structure": {"cell": {"a": 9.736, "c": 9.324}, "sites": [["Y", "18f", 0.0433, 0.2555, 0.6446], ["Ru", "3a", 0, 0, 0], ["O", "18f", 0.0328, 0.2241, 0.401], ["O", "18f", 0.0406, 0.1848, 0.889]], "relaxed_in": "r²SCAN", "starting_structure": "a calculated one from the Alexandria database"}, "values": {"static_permittivity": null, "electronic_permittivity": null, "ionic_permittivity": null, "refractive_index": null, "principal_refractive_indices": null, "birefringence": null, "reflectance_below_the_gap": null, "electronic_polarisability_Å3_per_formula_unit": null, "static_permittivity_tensor": null, "electronic_permittivity_tensor": null, "born_charges_e": null, "infrared_active_frequencies_cm-1": null, "permittivity_that_each_adds": null, "other_optical_frequencies_cm-1": null, "highest_polar_longitudinal_frequency_cm-1": null}, "ground_state": {"method": "r²SCAN", "program": "dft", "energy_above_hull_meV_per_atom": 14, "magnetic_order": "ferromagnetic", "kind_of_order_is_decided_in_this_method": false}, "notes_on_the_results": {"notes": ["No permittivity is given. In r²SCAN the gap is under 0.3 eV, so the crystal was relaxed again in PBEsol+U, with a U of 3.5 eV on Ru. These results are for that crystal, and the structure that is given is the one from which it began. The new cell is 2.1% smaller. In PBEsol+U the crystal has no gap, so it screens a steady field completely.", "The remaining notes are on the crystal's structure and ground state.", "The magnetic order is undecided, since the lowest states are too close to rank with confidence.", "A distortion to a lower symmetry strains the crystal by up to 0.7% and shifts atoms by up to 0.04 Å, which is averaged out in the structure that is given.", "Without a U, the gap in r²SCAN of a compound with moments on an open d shell can be several times too narrow.", "The ground state leaves out spin–orbit coupling, which is strong on Ru, and can change or remove the moments, and with them the order and any gap."]}, "run_times": {"this_property": ["PBEsol+U single point, 12 runs (19 atoms, spin-polarised): from 14 s (3×3×3 k-mesh, light settings) to 48 s (48 k-points) on 4 vCPUs, summing to 5.8 min.", "PBEsol+U search for the lowest filling of the orbitals, 2 runs (19 atoms, 18 k-points, spin-polarised, light settings): 15 s to 1.8 min each on 4 vCPUs (AMD EPYC).", "PBEsol+U relaxation, 2 runs (19 atoms, spin-polarised): 3.4 min (392 k-points, 2 steps) and 16 min (168 k-points, 20 steps) on 16 vCPUs (Intel Xeon).", "PBEsol+U single point with band energies, 3 runs (19 atoms, 392 k-points, spin-polarised): from 91 s (bands at 134 k-points) to 4.3 min (bands at 511 k-points) on 16 vCPUs, summing to 7.4 min.", "Together these used 7.7 vCPU-hours."]}}